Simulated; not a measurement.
{"formula": "ScZr2Fe4Ge4", "space_group": "Immm", "property": "magnetic moments under pressure", "method": {"name": "r²SCAN, from cells of slightly less and more volume with the shape and atoms relaxed, at 0 K", "program": "dft", "known_error": "In our tests of r²SCAN on three strongly magnetic metals, the net moment's fall with pressure was within 12% of the measured one in two of them, but three times too small in YFe₂, and in 29 crystals whose d ln m/d ln V was 1 or more, another meta-GGA found no magnetic order in half, and typically differed by a factor of two in the rest."}, "notes": ["The remaining notes are on the crystal's structure and ground state.", "r²SCAN puts the magnetic metals Cr, Fe and Co too low in energy beside many of their compounds, so one that has been made can seem unstable, most of all where that element is among its competing phases.", "r²SCAN can give a metal moments that are too large, or that the real one lacks, and can choose the wrong order."], "caution": "Some of these results are doubtful; see the notes after them.", "values": {"log_moment_slope_with_log_volume": 1.12, "hydrostatic_bulk_modulus_GPa": 130}, "structure": {"cell": {"a": 4.007, "b": 6.645, "c": 13.027}, "sites": [["Sc", "2a", 0, 0, 0], ["Zr", "4j", 0.5, 0, 0.3725], ["Fe", "8l", 0, 0.3158, 0.3246], ["Ge", "4h", 0, 0.1959, 0.5], ["Ge", "4i", 0, 0, 0.2198]], "relaxed_in": "r²SCAN", "starting_structure": "a calculated one from the Open Quantum Materials Database"}, "ground_state": {"method": "r²SCAN", "program": "dft", "energy_above_hull_meV_per_atom": 24, "magnetic_order": "antiferromagnetic"}, "notes_on_the_results": {"notes": ["With 2% less and more volume (steps of 0.02 in ln V), and the shape and atoms relaxed, in the same magnetic order, the pressure changes by +2.72 and −2.49 GPa, which is a bulk modulus of 130 GPa. Each 1% of volume changes a by 0.31%, b by 0.38% and c by 0.31%.", "The integral of the spin density's size, which is 1.05 μB per atom, changes by −2.28% when squeezed and by +2.20% when stretched, so d ln m/d ln V is 1.12.", "Its elastic constants didn't settle whether the structure is mechanically stable, and these results are for it with its symmetry kept.", "The remaining notes are on the crystal's structure and ground state.", "In its magnetic order, a distortion strains the crystal by up to 0.2% and shifts atoms by up to 0.02 Å, which is averaged out in the structure that is given."]}, "run_times": {"this_property": ["r²SCAN relaxation in a fixed cell, 7 runs (22 atoms, 256 k-points, spin-polarised): from 77 s (1 step) to 3.7 min (4 steps) on 16 vCPUs, summing to 16 min."]}}